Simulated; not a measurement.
{"material": "amorphous Y₇₀Zr₁₉Si₁₁ oxide", "family": "amorphous high-κ oxides", "design": {"base": "Y", "second": "Si", "second_percent": 11, "third": "Zr", "third_percent": 19, "fourth": null, "fourth_percent": 0, "nitrogen": 0}, "nominal_atomic_percent": {"O": 62.26, "Si": 4.15, "Y": 26.42, "Zr": 7.17}, "method": "The learned potential PET-MAD-S 1.6 cooled 6 melts of about 98 atoms (starting temperature 3600 to 4400 K) at 80 to 96 K/ps, with its pressure corrected to DFT's, to 45% of their starting temperature, and then to 300 K in a few ps. r²SCAN+rVV10 then relaxed each glass's atoms and volume at 0 K. Springs kept the hot anions from pairing. So fast a quench leaves more disorder than a real glass has, and the composition may really crystallise or unmix. VASP then calculated the cells in r²SCAN+rVV10 at one k-point, without spin. A cell counts as relaxed if no force is over 0.15 eV/Å. A learned potential proposes how the ions follow a strain or a field, and directions in which it slides are pinned. That can leave one cell's modulus a fifth too high. The moduli are Voigt's averages, an upper bound. Neighbours are counted within 1.32 times the cation's usual distance to its three nearest anions, and their means are over the cations. The mean bond length averages each kind of bond's median. The formation energy is from the elements' crystals and molecules, whose runs had their own cutoff and k-meshes, with no correction. The electrons' responses are plain r²SCAN's. The spectrum is of independent electrons on a finer mesh, with the empty bands raised by HSE06's shift. Tauc's line is fitted where α is 30,000 to 200,000 per cm, and no gap is given where it ends well below the cells' lowest transitions. The index is at 633 nm, from ε∞ in a finite field, with that spectrum's dispersion.", "check_against_measurements": {"summary": "Against measurements on dense films and bulk glasses of oxides and oxynitrides, this method's mean error, and its root-mean-square error in a change, were: density 1% low and 5% (45 cases); Young's modulus 18% low and 21% (29 cases); index 1% high and 3% (34 cases); dielectric constant κ 3% low and 37% (76 cases); Tauc gap 13% low and 23% (31 cases, and 1 with no value). Over amorphous materials of all sorts, they were 1% high and 2% for 50 bond lengths, and 1% high and 13% for 53 coordination numbers. No formation energy or thermal conductivity was compared.", "properties": {"density": {"bar": "met", "least_change_taken_as_resolved": "12%"}, "Young's modulus": {"bar": "missed, with an error in a change of 21% (23% among films), against a bar of 11% and 64% for predicting no change", "least_change_taken_as_resolved": "26%"}, "refractive index": {"bar": "missed, with an error in a change of 4.1% among films, against a bar of 3.5% and 19% for predicting no change", "least_change_taken_as_resolved": "7%"}, "dielectric constant κ": {"bar": "missed, with an error in a change of 37% (45% among films), against a bar of 15% and 90% for predicting no change", "least_change_taken_as_resolved": "57%"}, "Tauc gap": {"bar": "missed, with an error in a change of 23%, against a bar of 9% and 39% for predicting no change", "least_change_taken_as_resolved": "26%"}, "mean bond length": {"bar": "missed, with an error in a change of 2.7% among films, against a bar of 2% and 22% for predicting no change", "least_change_taken_as_resolved": "4%"}, "mean coordination number": {"bar": "missed, with an error in a change of 13% (15% among films), against a bar of 10% and 69% for predicting no change", "least_change_taken_as_resolved": "17%"}}}, "density_g_per_cm3": {"mean": 5.102, "standard_error": 0.029, "cells": 6}, "youngs_modulus_gpa": {"mean": 126.262, "standard_error": 2.808, "cells": 6}, "refractive_index": {"mean": 2.001, "standard_error": 0.004, "cells": 4}, "static_dielectric_constant": {"mean": 19.766, "standard_error": 1.327, "cells": 4}, "tauc_gap_ev": {"mean": 5.497, "standard_error": 0.074, "cells": 4}, "mean_coordination": {"mean": 6.225, "standard_error": 0.049, "cells": 6}, "mean_bond_length_angstrom": {"mean": 2.234, "standard_error": 0.002, "cells": 6}, "formation_energy_ev_per_atom": {"mean": -3.745, "standard_error": 0.004, "cells": 6}, "reuss_lower_bound_on_youngs_modulus_gpa": 113.733, "neighbours": {"O": {"Si": {"number": 0.262, "median_distance_angstrom": 1.635}, "Y": {"number": 2.825, "median_distance_angstrom": 2.319}, "Zr": {"number": 0.689, "median_distance_angstrom": 2.116}}, "Si": {"O": {"number": 4.0, "median_distance_angstrom": 1.635}}, "Y": {"O": {"number": 6.628, "median_distance_angstrom": 2.319}}, "Zr": {"O": {"number": 6.0, "median_distance_angstrom": 2.116}}}, "spectrum": {"note": "Near and below the gap it includes the defect states that so fast a quench leaves.", "photon_energy_ev": [4.5, 5.0, 5.5, 6.0, 6.5, 7.0, 7.5, 8.0, 8.5], "epsilon_2": [0.0, 0.0, 0.034, 0.346, 1.255, 2.475, 3.501, 4.123, 4.702]}, "notes_on_the_results": {"remarks": ["HSE06's highest filled and lowest empty levels at Γ, which may be a defect's, lie 5.65, 5.48, 5.18, 5.43 eV apart in the cells. It puts the six levels on each side of the gap 1.11 eV further apart, on average, than r²SCAN does.", "Tauc's line is fitted to the cells' mean r²SCAN spectrum of independent electrons, raised by that much, where α is 30,000 to 200,000 cm⁻¹. α first reaches 10,000 cm⁻¹ at 5.65 eV and 100,000 cm⁻¹ at 6.35 eV.", "The cells' own indices are 1.989, 2.007, 2.004, 2.004, and those cells' mean density is 5.141 g/cm³."]}, "run_times": ["melt and quench on the learned potential PET-MAD-S 1.6 (with VASP's single points, to correct its pressure), 6 runs (98 atoms): 5,315 to 9,457 s each on 4 vCPUs (AMD EPYC).", "r²SCAN+rVV10 relaxation in VASP, 6 runs (98 atoms): 320 to 702 s each on 16 vCPUs (AMD EPYC, Intel Xeon).", "r²SCAN response to a field in VASP, 4 runs (98 atoms): 1,148 to 1,652 s each on 16 vCPUs (AMD EPYC, Intel Xeon).", "r²SCAN+rVV10 force constants in VASP, 4 runs (98 atoms): 490 to 1,071 s each on 16 vCPUs (AMD EPYC, Intel Xeon).", "r²SCAN+rVV10 elastic constants in VASP, 6 runs (98 atoms): 664 to 1,392 s each on 16 vCPUs (AMD EPYC, Intel Xeon).", "HSE06 levels in VASP, 4 runs (98 atoms): 187 to 355 s each on 16 vCPUs (AMD EPYC).", "r²SCAN optical spectrum in VASP, 4 runs (98 atoms): 501 to 692 s each on 16 vCPUs (AMD EPYC, Intel Xeon)."]}